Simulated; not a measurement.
{"material": "V on InAs(110)", "family": "semiconductors under one contact", "design": {"semiconductor": "InAs", "face": "(110)", "contact": "V"}, "name": "V on InAs(110)", "semiconductor": "InAs", "semiconductor_face": "(110)", "contact": "V", "contact_structure": "bcc", "contact_space_group": "Im-3m", "spin": "none, so any magnetic order is left out", "terminating_element": null, "segregated_element": null, "method": "Periodic cells of alternating semiconductor and contact, each with two interfaces and its own orientation of the contact, which takes the strain. The learned potential PET-MAD chose each cell's endings and arrangement. Our DFT code then relaxed all but the semiconductor's middle in r²SCAN (PAW, 480 eV). A barrier joins r²SCAN's Fermi level to the bulk's HSE06 band edges through the electrostatic potential in that middle, with spin–orbit coupling in the valence edge. It and the interface energy are means of the cell's two interfaces. The interface energy is against the bulk semiconductor and the strained contact, whose strain energy is the learned potential's, at the chemical potentials given, which are in the middle of any range that is left free, and against the pure element for any added atoms. That with no reservoir has each cell at the potentials that favour it least, of those that the two crystals allow. A relaxation has settled once its forces are under 0.12 eV/Å and the next step promises under 0.03 eV, or once they are under 0.35 eV/Å and two steps have gained under 0.03 eV.", "check_against_measurements": {"summary": "The calculated electron barriers were compared with 84 published values, for cleanly laid metals and a few silicides on 16 semiconductors, and their difference between two semiconductors under one contact was 0.42 eV off (root mean square), or 0.38 eV without two partly finished cases. Diamond, SiC, GaN and ZnO were then set aside, as their barriers had been 0.6 to 1.2 eV off in separate checks of changing the contact, and on the other eleven it was 0.30 eV off, against 0.58 eV for predicting none, with barriers that were 0.16 eV too low on average, and nearly 0.4 eV on ZnS, ZnTe and CdTe. The difference between two contacts on one III–V crystal was worse than predicting none, and so was that between two nitrides or other such compounds on Si or Ge. On Ge, counting a later comparison, six of the seven contacts that were calculated under 0.35 eV measure 0.49 to 0.60. The ordered alloys, InAs, GaSb, AlSb, AlP, BP, BAs, BeTe, CdSe, the polar faces of CdS, compound contacts on any of these but Si and Ge, hole barriers, interface energies and the effect of changing the face are unchecked.", "properties": {"electron barrier": {"bar": "missed, with an error in a change of 0.42 eV, against a bar of 0.40 and 1.50 for predicting no change, once two partly finished cases are counted", "least_change_taken_as_resolved": "0.45 eV"}}, "failed": {"a barrier's change between two contacts on one III–V crystal": "an error in a change of 0.22 eV, against a bar of 0.40 and 0.17 for predicting no change", "a barrier's change between two nitrides or other such compounds on Si or Ge": "an error in a change of 0.36 eV, against a bar of 0.40 and 0.26 for predicting no change"}}, "notes": ["arsenic's chemical potential is against its layers as r²SCAN relaxed them, which lie much further apart than in grey arsenic", "every interface is clean and at 0 K; the search lets the outer 3 to 4 Å of each crystal mix, which for a reactive metal can take up most or all of the contact, as that may be only 11 Å thick", "the search is short and can miss the lowest arrangement, and the barriers have no image lowering or band bending", "the k-mesh is shifted to leave out the zone's centre, so states at a band's very edge aren't sampled; a negative barrier means that the Fermi level lies in the band, and its size is rough", "VASP supplied the band edges' small steps from the k-mesh to the true extrema, and the spin–orbit shift"], "caution": "Some of these results are doubtful; see the notes after them.", "electron_barrier_eV": -0.37, "hole_barrier_eV": 0.62, "hse06_band_gap_eV": 0.25, "interface_energy_J_per_m2": 0.18, "interface_energy_with_no_reservoir_J_per_m2": 0.46, "values_are": "means over the cells", "cells_without_a_result": 0, "barrier_standard_error_eV": 0.11, "barrier_standard_error_is": "from the difference between a cell's two interfaces", "chemical_potentials_against_the_elements_eV": {"In": -0.39, "As": -0.39, "V": 0.0}, "cells": [{"contact_face": "(110)", "contact_strains_percent": [2.4, 2.4], "area_angstrom2": 52.8, "formula": "As26In20V54", "electron_barrier_eV": -0.51, "hole_barrier_eV": 0.76, "interface_energy_J_per_m2": 0.19, "rough_electron_barriers_at_the_semiconductors_upper_and_lower_faces_from_the_field_in_its_middle_eV": [-0.78, -0.25], "depth_of_the_deepest_atom_whose_bonding_differs_from_the_bulks_angstrom": 4.4, "k_mesh": [4, 4, 1], "largest_force_eV_per_angstrom": 0.042, "relaxation_settled": true, "thickest_mixed_layer_angstrom": 0.4, "contact_atoms": 54, "contact_atoms_over_3.6_angstrom_from_the_semiconductors": 32, "structure_from_the_learned_potential": {"lattice_angstrom": [[4.319, 6.108, 0.0], [-4.319, 6.108, 0.0], [3.524, 0.272, 36.979]], "species": ["V", "V", "V", "V", "V", "V", "V", "V", "V", "V", "V", "V", "V", "V", "V", "V", "As", "As", "As", "As", "V", "V", "In", "In", "As", "As", "In", "In", "In", "As", "In", "As", "In", "As", "In", "As", "In", "As", "In", "As", "In", "As", "In", "As", "In", "As", "In", "As", "In", "As", "In", "As", "As", "In", "In", "As", "In", "In", "As", "As", "V", "V", "V", "V", "As", "As", "As", "As", "V", "V", "V", "V", "V", "V", "V", "V", "V", "V", "V", "V", "V", "V", "V", "V", "V", "V", "V", "V", "V", "V", "V", "V", "V", "V", "V", "V", "V", "V", "V", "V"], "cartesian_positions_angstrom": [[0.269, 3.334, -14.562], [-4.048, 6.372, -14.562], [0.273, 9.438, -14.557], [0.272, 6.368, -14.556], [-1.886, 7.908, -14.531], [2.43, 7.897, -14.532], [-1.888, 4.853, -14.472], [2.433, 4.853, -14.45], [0.27, 1.816, -12.617], [0.273, 7.892, -12.602], [0.315, 10.97, -12.535], [0.232, 4.862, -12.527], [-1.876, 6.436, -12.388], [-1.883, 3.278, -12.384], [-1.883, 9.469, -12.362], [2.438, 6.359, -12.345], [-3.851, 6.446, -10.666], [0.402, 9.363, -10.663], [0.144, 3.277, -10.637], [0.107, 6.404, -10.616], [2.432, 7.778, -10.367], [-1.896, 8.134, -10.323], [2.522, 4.845, -9.7], [-1.95, 4.154, -8.744], [-2.202, 7.841, -7.729], [2.18, 7.635, -7.654], [-4.235, 6.102, -7.559], [-0.118, 6.249, -7.479], [-2.16, 9.162, -5.399], [0.0, 10.689, -5.399], [-2.16, 3.054, -5.399], [0.0, 4.581, -5.399], [-4.319, 6.108, -3.239], [-2.16, 7.635, -3.239], [0.0, 6.108, -3.239], [2.16, 7.635, -3.239], [2.16, 3.054, -1.08], [0.0, 10.689, -1.08], [-2.16, 3.054, -1.08], [0.0, 4.581, -1.08], [-4.319, 6.108, 1.08], [-2.16, 7.635, 1.08], [0.0, 6.108, 1.08], [2.16, 7.635, 1.08], [-2.16, 9.162, 3.239], [0.0, 10.689, 3.239], [-2.16, 3.054, 3.239], [0.0, 4.581, 3.239], [-4.319, 6.108, 5.399], [-2.16, 7.635, 5.399], [0.0, 6.108, 5.399], [2.16, 7.635, 5.399], [0.016, 10.606, 7.514], [2.155, 9.13, 7.537], [2.098, 3.089, 7.55], [-0.071, 4.614, 7.605], [0.092, 6.406, 9.516], [-4.057, 5.978, 9.64], [2.424, 7.547, 9.611], [-2.031, 8.022, 10.024], [1.76, 7.046, 12.007], [1.622, 3.418, 12.015], [-2.695, 6.305, 12.074], [-0.561, 8.15, 12.102], [-0.181, 5.393, 12.124], [3.474, 5.053, 12.209], [1.47, 9.667, 12.277], [-0.251, 1.937, 12.318], [1.624, 5.125, 14.094], [-2.686, 8.138, 14.124], [-0.494, 3.667, 14.139], [-0.562, 9.616, 14.198], [-0.51, 6.709, 14.204], [1.691, 8.159, 14.223], [-2.708, 5.106, 14.237], [3.808, 6.547, 14.244], [-0.525, 8.17, 16.272], [-0.532, 11.184, 16.261], [1.645, 6.603, 16.244], [-2.694, 6.672, 16.258], [-0.516, 2.08, 16.249], [1.65, 9.696, 16.249], [1.614, 3.596, 16.217], [-0.524, 5.122, 16.215], [-0.531, 9.702, 18.318], [3.794, 6.646, 18.322], [1.641, 8.171, 18.314], [-2.692, 8.174, 18.306], [-0.521, 3.59, 18.315], [-2.683, 5.113, 18.318], [1.629, 5.116, 18.304], [-0.526, 6.636, 18.31], [-0.528, 11.228, 20.389], [-0.524, 2.065, 20.379], [1.637, 9.707, 20.38], [1.632, 3.599, 20.376], [-0.523, 5.12, 20.388], [-2.685, 6.638, 20.378], [1.635, 6.643, 20.37], [-0.526, 8.173, 20.374]]}, "structure_relaxed_in_r2scan": {"lattice_angstrom": [[4.319, 6.108, 0.0], [-4.319, 6.108, 0.0], [3.539, 0.286, 36.833]], "species": ["V", "V", "V", "V", "V", "V", "V", "V", "V", "V", "V", "V", "V", "V", "V", "V", "As", "As", "As", "As", "V", "V", "In", "In", "As", "As", "In", "In", "In", "As", "In", "As", "In", "As", "In", "As", "In", "As", "In", "As", "In", "As", "In", "As", "In", "As", "In", "As", "In", "As", "In", "As", "As", "In", "In", "As", "In", "In", "As", "As", "V", "V", "V", "V", "As", "As", "As", "As", "V", "V", "V", "V", "V", "V", "V", "V", "V", "V", "V", "V", "V", "V", "V", "V", "V", "V", "V", "V", "V", "V", "V", "V", "V", "V", "V", "V", "V", "V", "V", "V"], "cartesian_positions_angstrom": [[0.259, 3.332, -14.569], [-4.049, 6.362, -14.565], [0.27, 9.419, -14.561], [0.266, 6.372, -14.548], [-1.899, 7.89, -14.553], [2.431, 7.893, -14.55], [-1.902, 4.843, -14.478], [2.423, 4.848, -14.395], [0.259, 1.805, -12.658], [0.28, 7.878, -12.643], [0.296, 10.961, -12.562], [0.219, 4.858, -12.565], [-1.884, 6.418, -12.422], [-1.89, 3.295, -12.41], [-1.898, 9.455, -12.389], [2.434, 6.344, -12.369], [-3.827, 6.431, -10.668], [0.405, 9.344, -10.681], [0.12, 3.277, -10.657], [0.044, 6.388, -10.621], [2.421, 7.74, -10.392], [-1.913, 8.151, -10.35], [2.503, 4.855, -9.779], [-1.973, 4.124, -8.724], [-2.186, 7.896, -7.731], [2.182, 7.595, -7.615], [-4.189, 6.13, -7.567], [-0.145, 6.237, -7.517], [-2.16, 9.162, -5.399], [0.0, 10.689, -5.399], [-2.16, 3.054, -5.399], [0.0, 4.581, -5.399], [-4.319, 6.108, -3.239], [-2.16, 7.635, -3.239], [0.0, 6.108, -3.239], [2.16, 7.635, -3.239], [2.16, 3.054, -1.08], [0.0, 10.689, -1.08], [-2.16, 3.054, -1.08], [0.0, 4.581, -1.08], [-4.319, 6.108, 1.08], [-2.16, 7.635, 1.08], [0.0, 6.108, 1.08], [2.16, 7.635, 1.08], [-2.16, 9.162, 3.239], [0.0, 10.689, 3.239], [-2.16, 3.054, 3.239], [0.0, 4.581, 3.239], [-4.319, 6.108, 5.399], [-2.16, 7.635, 5.399], [0.0, 6.108, 5.399], [2.16, 7.635, 5.399], [0.018, 10.607, 7.518], [2.174, 9.132, 7.553], [2.098, 3.079, 7.588], [-0.051, 4.646, 7.606], [0.132, 6.448, 9.543], [-4.036, 5.976, 9.659], [2.486, 7.564, 9.61], [-2.066, 8.009, 10.054], [1.71, 7.037, 12.008], [1.528, 3.459, 12.048], [-2.731, 6.347, 12.152], [-0.568, 8.133, 12.091], [-0.232, 5.401, 12.15], [3.414, 5.044, 12.186], [1.398, 9.685, 12.258], [-0.314, 1.975, 12.415], [1.612, 5.114, 14.075], [-2.682, 8.121, 14.12], [-0.5, 3.669, 14.238], [-0.557, 9.622, 14.17], [-0.508, 6.709, 14.224], [1.686, 8.179, 14.202], [-2.709, 5.094, 14.241], [3.784, 6.52, 14.264], [-0.515, 8.172, 16.213], [-0.522, 11.168, 16.24], [1.654, 6.598, 16.21], [-2.697, 6.678, 16.238], [-0.519, 2.066, 16.266], [1.659, 9.687, 16.201], [1.619, 3.582, 16.189], [-0.532, 5.136, 16.214], [-0.527, 9.695, 18.214], [3.8, 6.649, 18.272], [1.64, 8.175, 18.242], [-2.694, 8.162, 18.218], [-0.52, 3.592, 18.265], [-2.672, 5.112, 18.28], [1.649, 5.129, 18.232], [-0.51, 6.642, 18.212], [-0.506, 11.233, 20.295], [-0.516, 2.063, 20.292], [1.639, 9.7, 20.314], [1.647, 3.599, 20.282], [-0.516, 5.122, 20.284], [-2.67, 6.662, 20.312], [1.636, 6.639, 20.288], [-0.516, 8.184, 20.252]]}}, {"contact_face": "(100)", "contact_strains_percent": [2.4, -3.5], "area_angstrom2": 52.8, "formula": "As27In22V56", "electron_barrier_eV": -0.23, "hole_barrier_eV": 0.48, "interface_energy_J_per_m2": 0.14, "k_mesh": [4, 4, 1], "largest_force_eV_per_angstrom": 0.113, "relaxation_settled": true, "thickest_mixed_layer_angstrom": 0.3, "contact_atoms": 56, "contact_atoms_over_3.6_angstrom_from_the_semiconductors": 32, "structure_from_the_learned_potential": {"lattice_angstrom": [[0.0, 6.108, 0.0], [-8.638, 0.0, 0.0], [3.882, -3.073, 38.918]], "species": ["V", "V", "V", "V", "V", "V", "V", "V", "V", "V", "V", "V", "V", "V", "V", "V", "V", "V", "As", "As", "As", "As", "V", "In", "In", "As", "As", "In", "In", "In", "As", "In", "As", "In", "As", "In", "As", "In", "As", "In", "As", "In", "As", "In", "As", "In", "As", "In", "As", "In", "As", "In", "As", "In", "As", "In", "As", "As", "In", "As", "In", "In", "In", "V", "As", "As", "As", "As", "As", "V", "V", "V", "V", "V", "V", "V", "V", "V", "V", "V", "V", "V", "V", "V", "V", "V", "V", "V", "V", "V", "V", "V", "V", "V", "V", "V", "V", "V", "V", "V", "V", "V", "V", "V", "V"], "cartesian_positions_angstrom": [[-0.95, 0.434, -17.396], [-0.947, 3.488, -17.393], [-6.701, 0.435, -17.359], [-6.701, 3.486, -17.356], [-3.836, 0.431, -17.341], [-3.835, 3.494, -17.338], [-2.406, 1.97, -15.87], [-8.157, 1.965, -15.882], [-8.149, 5.022, -15.868], [-2.394, 5.019, -15.865], [-5.27, 5.019, -15.826], [-5.248, 1.969, -15.81], [-0.979, 0.465, -14.476], [-0.959, 3.48, -14.473], [-6.75, 0.467, -14.372], [-6.769, 3.472, -14.354], [-3.757, 3.551, -14.323], [-3.774, 0.39, -14.303], [-5.177, 1.994, -13.148], [-5.423, 4.997, -13.105], [-8.275, 1.946, -13.049], [-2.166, 5.014, -12.997], [-8.176, 5.107, -12.836], [-2.357, 1.892, -12.222], [-6.432, 0.517, -10.921], [-8.522, 4.604, -10.06], [-4.375, 4.754, -9.809], [-2.192, 3.165, -9.709], [-6.388, 3.09, -9.494], [-0.023, 6.029, -7.671], [-2.139, 1.548, -7.605], [-4.286, 6.092, -7.545], [-6.491, 1.451, -7.453], [-2.16, 3.054, -5.399], [-4.319, 4.581, -5.399], [-6.478, 3.054, -5.399], [0.0, 4.581, -5.399], [0.0, 0.0, -3.239], [-2.16, 1.527, -3.239], [-4.319, 0.0, -3.239], [-6.478, 1.527, -3.239], [-6.478, 3.054, -1.08], [0.0, 4.581, -1.08], [-2.16, 3.054, -1.08], [-4.319, 4.581, -1.08], [-4.319, 0.0, 1.08], [-6.478, 1.527, 1.08], [0.0, 0.0, 1.08], [-2.16, 1.527, 1.08], [-2.16, 3.054, 3.239], [-4.319, 4.581, 3.239], [-6.478, 3.054, 3.239], [0.0, 4.581, 3.239], [0.0, 0.0, 5.399], [-2.16, 1.527, 5.399], [-4.319, 0.0, 5.399], [-6.478, 1.527, 5.399], [-0.058, 4.503, 7.509], [-2.321, 3.037, 7.567], [-4.403, 4.683, 7.701], [-6.544, 2.896, 7.792], [-7.947, 0.391, 9.037], [-3.065, 0.584, 9.053], [-7.139, 2.16, 10.987], [-4.554, 1.954, 11.097], [-1.148, 1.993, 11.127], [-7.085, 4.791, 11.138], [-1.388, 5.013, 11.186], [-4.321, 4.989, 11.292], [-2.834, 3.419, 12.337], [-2.832, 0.499, 12.337], [-8.513, 0.392, 12.443], [-5.766, 0.397, 12.541], [0.052, 3.488, 12.578], [-5.702, 3.443, 12.646], [-1.405, 5.017, 13.891], [-1.386, 1.93, 13.914], [-4.252, 1.916, 13.944], [-4.242, 5.002, 13.956], [-7.15, 4.984, 14.018], [-7.153, 1.921, 14.019], [-2.818, 0.422, 15.402], [-2.818, 3.459, 15.423], [0.046, 0.398, 15.47], [-5.697, 0.394, 15.501], [0.043, 3.465, 15.493], [-5.693, 3.45, 15.527], [-1.389, 1.934, 16.981], [-7.147, 1.924, 17.027], [-4.247, 1.929, 16.993], [-1.393, 4.992, 16.98], [-7.146, 4.988, 17.03], [-4.244, 4.987, 16.992], [-2.814, 0.41, 18.502], [-8.59, 0.406, 18.518], [-5.698, 0.406, 18.515], [-2.814, 3.463, 18.503], [-8.59, 3.464, 18.516], [-5.698, 3.46, 18.514], [-4.251, 4.992, 20.004], [-1.383, 4.993, 20.036], [-7.151, 4.993, 20.028], [-4.252, 1.937, 20.008], [-1.382, 1.939, 20.031], [-7.152, 1.938, 20.021]]}, "structure_relaxed_in_r2scan": {"lattice_angstrom": [[0.0, 6.108, 0.0], [-8.638, 0.0, 0.0], [3.906, -3.062, 38.9]], "species": ["V", "V", "V", "V", "V", "V", "V", "V", "V", "V", "V", "V", "V", "V", "V", "V", "V", "V", "As", "As", "As", "As", "V", "In", "In", "As", "As", "In", "In", "In", "As", "In", "As", "In", "As", "In", "As", "In", "As", "In", "As", "In", "As", "In", "As", "In", "As", "In", "As", "In", "As", "In", "As", "In", "As", "In", "As", "As", "In", "As", "In", "In", "In", "V", "As", "As", "As", "As", "As", "V", "V", "V", "V", "V", "V", "V", "V", "V", "V", "V", "V", "V", "V", "V", "V", "V", "V", "V", "V", "V", "V", "V", "V", "V", "V", "V", "V", "V", "V", "V", "V", "V", "V", "V", "V"], "cartesian_positions_angstrom": [[-0.962, 0.43, -17.39], [-0.951, 3.484, -17.374], [-6.694, 0.443, -17.37], [-6.698, 3.471, -17.361], [-3.837, 0.416, -17.326], [-3.837, 3.49, -17.317], [-2.402, 1.965, -15.853], [-8.161, 1.962, -15.9], [-8.148, 5.009, -15.943], [-2.388, 5.004, -15.85], [-5.277, 5.0, -15.86], [-5.24, 1.958, -15.829], [-0.979, 0.453, -14.529], [-0.941, 3.476, -14.494], [-6.752, 0.446, -14.449], [-6.779, 3.451, -14.386], [-3.812, 3.557, -14.353], [-3.834, 0.338, -14.358], [-5.182, 1.958, -13.142], [-5.497, 4.984, -13.081], [-8.26, 1.892, -13.036], [-2.18, 5.013, -13.041], [-8.14, 5.165, -12.862], [-2.383, 1.872, -12.288], [-6.27, 0.521, -10.845], [-8.557, 4.649, -10.048], [-4.372, 4.724, -9.798], [-2.179, 3.12, -9.773], [-6.452, 3.132, -9.468], [-0.022, 6.028, -7.678], [-2.133, 1.565, -7.603], [-4.275, 6.095, -7.555], [-6.493, 1.456, -7.443], [-2.16, 3.054, -5.399], [-4.319, 4.581, -5.399], [-6.478, 3.054, -5.399], [0.0, 4.581, -5.399], [0.0, 0.0, -3.239], [-2.16, 1.527, -3.239], [-4.319, 0.0, -3.239], [-6.478, 1.527, -3.239], [-6.478, 3.054, -1.08], [0.0, 4.581, -1.08], [-2.16, 3.054, -1.08], [-4.319, 4.581, -1.08], [-4.319, 0.0, 1.08], [-6.478, 1.527, 1.08], [0.0, 0.0, 1.08], [-2.16, 1.527, 1.08], [-2.16, 3.054, 3.239], [-4.319, 4.581, 3.239], [-6.478, 3.054, 3.239], [0.0, 4.581, 3.239], [0.0, 0.0, 5.399], [-2.16, 1.527, 5.399], [-4.319, 0.0, 5.399], [-6.478, 1.527, 5.399], [-0.008, 4.482, 7.491], [-2.313, 3.099, 7.548], [-4.398, 4.723, 7.714], [-6.492, 2.862, 7.852], [-7.966, 0.35, 9.078], [-3.077, 0.68, 9.049], [-7.149, 2.118, 11.016], [-4.566, 1.974, 11.105], [-1.161, 1.987, 11.135], [-7.094, 4.74, 11.188], [-1.387, 5.016, 11.14], [-4.334, 5.001, 11.276], [-2.842, 3.45, 12.358], [-2.834, 0.502, 12.342], [-8.53, 0.383, 12.482], [-5.761, 0.4, 12.587], [0.046, 3.467, 12.633], [-5.697, 3.437, 12.729], [-1.393, 5.019, 13.887], [-1.384, 1.942, 13.908], [-4.247, 1.925, 13.941], [-4.23, 5.002, 13.956], [-7.148, 4.972, 14.028], [-7.155, 1.891, 14.048], [-2.803, 0.428, 15.385], [-2.806, 3.461, 15.419], [0.058, 0.378, 15.468], [-5.689, 0.377, 15.5], [0.04, 3.46, 15.484], [-5.669, 3.452, 15.523], [-1.378, 1.935, 16.962], [-7.132, 1.914, 17.047], [-4.233, 1.928, 16.986], [-1.375, 4.986, 16.956], [-7.133, 4.966, 17.051], [-4.222, 4.981, 16.976], [-2.794, 0.415, 18.464], [-8.574, 0.4, 18.515], [-5.675, 0.395, 18.513], [-2.794, 3.458, 18.471], [-8.573, 3.449, 18.514], [-5.676, 3.448, 18.512], [-4.23, 4.994, 19.97], [-1.362, 4.996, 20.016], [-7.126, 4.984, 20.012], [-4.225, 1.938, 19.975], [-1.36, 1.94, 20.015], [-7.137, 1.937, 20.014]]}}, {"contact_face": "(110)", "contact_strains_percent": [-3.5, -3.5], "area_angstrom2": 52.8, "formula": "As26In23V49", "electron_barrier_eV": -0.37, "hole_barrier_eV": 0.62, "interface_energy_J_per_m2": 0.22, "rough_electron_barriers_at_the_semiconductors_upper_and_lower_faces_from_the_field_in_its_middle_eV": [-0.17, -0.57], "k_mesh": [4, 4, 1], "largest_force_eV_per_angstrom": 0.088, "relaxation_settled": true, "thickest_mixed_layer_angstrom": 0.5, "contact_atoms": 49, "contact_atoms_over_3.6_angstrom_from_the_semiconductors": 21, "structure_from_the_learned_potential": {"lattice_angstrom": [[4.319, 6.108, 0.0], [-4.319, 6.108, 0.0], [-2.23, -2.8, 37.493]], "species": ["V", "V", "V", "V", "V", "V", "V", "V", "V", "As", "As", "V", "V", "V", "V", "V", "V", "V", "As", "As", "In", "In", "In", "In", "As", "As", "In", "As", "In", "In", "As", "In", "As", "In", "As", "In", "As", "In", "As", "In", "As", "In", "As", "In", "As", "In", "As", "In", "As", "In", "As", "In", "As", "In", "As", "In", "As", "As", "In", "In", "In", "As", "V", "V", "V", "V", "V", "As", "V", "As", "As", "V", "V", "V", "V", "V", "V", "V", "V", "V", "V", "V", "V", "V", "V", "V", "V", "V", "V", "V", "V", "V", "V", "V", "V", "V", "V", "V"], "cartesian_positions_angstrom": [[1.398, 5.789, -17.003], [-1.314, 5.78, -16.987], [0.046, 11.872, -16.88], [-2.838, 7.81, -16.849], [0.046, 7.89, -16.842], [-1.414, 9.862, -16.835], [1.501, 9.854, -16.802], [0.043, 3.682, -16.824], [2.923, 7.811, -16.809], [2.684, 5.731, -14.93], [-2.607, 5.713, -14.905], [-1.442, 7.889, -14.71], [0.033, 5.844, -14.705], [1.386, 3.647, -14.628], [1.503, 7.891, -14.62], [0.024, 9.969, -14.53], [-1.301, 3.646, -14.504], [0.041, 1.471, -14.424], [-0.012, 7.72, -12.723], [-1.542, 2.26, -12.439], [0.001, 11.584, -12.196], [0.189, 4.902, -12.186], [-2.703, 8.168, -12.189], [-2.116, 3.083, -9.78], [-0.033, 10.632, -9.728], [0.034, 4.591, -9.604], [-2.192, 9.072, -9.609], [2.184, 7.638, -7.631], [-0.009, 12.179, -7.561], [0.013, 6.172, -7.494], [-2.179, 7.584, -7.491], [-2.16, 9.162, -5.399], [0.0, 10.689, -5.399], [-2.16, 3.054, -5.399], [0.0, 4.581, -5.399], [-4.319, 6.108, -3.239], [-2.16, 7.635, -3.239], [0.0, 6.108, -3.239], [2.16, 7.635, -3.239], [2.16, 3.054, -1.08], [0.0, 10.689, -1.08], [-2.16, 3.054, -1.08], [0.0, 4.581, -1.08], [-4.319, 6.108, 1.08], [-2.16, 7.635, 1.08], [0.0, 6.108, 1.08], [2.16, 7.635, 1.08], [-2.16, 9.162, 3.239], [0.0, 10.689, 3.239], [-2.16, 3.054, 3.239], [0.0, 4.581, 3.239], [-4.319, 6.108, 5.399], [-2.16, 7.635, 5.399], [0.0, 6.108, 5.399], [2.16, 7.635, 5.399], [2.093, 3.124, 7.49], [0.02, 10.631, 7.525], [-0.016, 4.701, 7.7], [2.201, 9.048, 7.7], [3.775, 6.384, 9.27], [0.706, 6.874, 9.264], [-2.181, 7.509, 9.698], [2.122, 3.068, 11.667], [2.21, 6.7, 11.672], [0.826, 8.877, 11.701], [-3.553, 7.064, 11.709], [-0.717, 7.134, 11.728], [-0.943, 2.701, 11.772], [-2.088, 5.0, 11.852], [-0.422, 10.984, 11.88], [0.521, 5.017, 11.977], [-0.71, 9.068, 13.894], [0.682, 2.985, 13.88], [-2.178, 7.119, 13.912], [3.603, 7.008, 13.894], [0.711, 7.029, 13.935], [2.171, 4.981, 13.957], [2.126, 9.012, 13.973], [0.8, 11.106, 14.03], [-0.787, 5.054, 14.073], [-2.178, 5.036, 16.216], [0.693, 9.066, 16.18], [-0.739, 7.065, 16.185], [-3.618, 7.068, 16.155], [-0.716, 11.123, 16.168], [-2.17, 9.101, 16.137], [-0.732, 2.968, 16.144], [2.149, 7.015, 16.129], [0.696, 5.017, 16.181], [0.701, 11.144, 18.398], [-0.734, 9.086, 18.398], [-2.18, 7.074, 18.44], [3.576, 7.033, 18.393], [2.138, 5.002, 18.43], [0.694, 2.981, 18.388], [2.142, 9.078, 18.342], [0.705, 7.031, 18.422], [-0.739, 5.038, 18.415]]}, "structure_relaxed_in_r2scan": {"lattice_angstrom": [[4.319, 6.108, 0.0], [-4.319, 6.108, 0.0], [-2.275, -2.835, 37.534]], "species": ["V", "V", "V", "V", "V", "V", "V", "V", "V", "As", "As", "V", "V", "V", "V", "V", "V", "V", "As", "As", "In", "In", "In", "In", "As", "As", "In", "As", "In", "In", "As", "In", "As", "In", "As", "In", "As", "In", "As", "In", "As", "In", "As", "In", "As", "In", "As", "In", "As", "In", "As", "In", "As", "In", "As", "In", "As", "As", "In", "In", "In", "As", "V", "V", "V", "V", "V", "As", "V", "As", "As", "V", "V", "V", "V", "V", "V", "V", "V", "V", "V", "V", "V", "V", "V", "V", "V", "V", "V", "V", "V", "V", "V", "V", "V", "V", "V", "V"], "cartesian_positions_angstrom": [[1.418, 5.816, -17.043], [-1.317, 5.805, -16.984], [0.089, 11.892, -16.873], [-2.817, 7.822, -16.87], [0.058, 7.908, -16.886], [-1.397, 9.889, -16.868], [1.528, 9.868, -16.784], [0.055, 3.725, -16.876], [2.937, 7.825, -16.788], [2.688, 5.72, -14.948], [-2.589, 5.663, -14.856], [-1.481, 7.888, -14.774], [0.035, 5.843, -14.708], [1.356, 3.643, -14.753], [1.526, 7.907, -14.642], [0.006, 9.932, -14.514], [-1.251, 3.609, -14.485], [0.061, 1.434, -14.426], [-0.004, 7.644, -12.771], [-1.502, 2.204, -12.438], [-0.062, 11.556, -12.201], [0.056, 4.841, -12.206], [-2.612, 8.306, -12.259], [-2.139, 3.041, -9.774], [-0.028, 10.641, -9.713], [-0.006, 4.587, -9.601], [-2.21, 9.082, -9.651], [2.173, 7.624, -7.598], [0.0, 12.181, -7.561], [-0.011, 6.166, -7.506], [-2.185, 7.612, -7.496], [-2.16, 9.162, -5.399], [0.0, 10.689, -5.399], [-2.16, 3.054, -5.399], [0.0, 4.581, -5.399], [-4.319, 6.108, -3.239], [-2.16, 7.635, -3.239], [0.0, 6.108, -3.239], [2.16, 7.635, -3.239], [2.16, 3.054, -1.08], [0.0, 10.689, -1.08], [-2.16, 3.054, -1.08], [0.0, 4.581, -1.08], [-4.319, 6.108, 1.08], [-2.16, 7.635, 1.08], [0.0, 6.108, 1.08], [2.16, 7.635, 1.08], [-2.16, 9.162, 3.239], [0.0, 10.689, 3.239], [-2.16, 3.054, 3.239], [0.0, 4.581, 3.239], [-4.319, 6.108, 5.399], [-2.16, 7.635, 5.399], [0.0, 6.108, 5.399], [2.16, 7.635, 5.399], [2.063, 3.141, 7.501], [0.0, 10.613, 7.47], [-0.03, 4.734, 7.725], [2.168, 9.041, 7.737], [3.798, 6.244, 9.307], [0.787, 6.875, 9.325], [-2.126, 7.557, 9.696], [2.06, 3.007, 11.709], [2.267, 6.638, 11.676], [0.874, 8.826, 11.824], [-3.53, 7.021, 11.686], [-0.719, 7.103, 11.764], [-0.925, 2.663, 11.751], [-2.048, 4.993, 12.01], [-0.398, 10.908, 11.926], [0.549, 5.012, 12.088], [-0.693, 9.049, 13.935], [0.689, 2.967, 13.898], [-2.164, 7.109, 13.991], [3.613, 6.985, 13.893], [0.726, 7.027, 13.982], [2.207, 4.979, 14.003], [2.168, 9.001, 14.017], [0.817, 11.111, 14.082], [-0.763, 5.063, 14.169], [-2.172, 5.037, 16.273], [0.701, 9.059, 16.212], [-0.729, 7.057, 16.248], [-3.623, 7.067, 16.158], [-0.704, 11.118, 16.186], [-2.169, 9.1, 16.168], [-0.72, 2.946, 16.161], [2.149, 6.992, 16.155], [0.716, 5.01, 16.252], [0.704, 11.134, 18.409], [-0.74, 9.071, 18.434], [-2.202, 7.077, 18.485], [3.567, 7.031, 18.392], [2.121, 4.982, 18.486], [0.678, 2.981, 18.401], [2.126, 9.064, 18.37], [0.693, 7.015, 18.492], [-0.753, 5.034, 18.48]]}}], "notes_on_the_results": {"notes": ["in cells 1, 2 and 3 the two interfaces together are rich in the semiconductor's anions, as the search could choose among a face's endings and add atoms; a real contact with fewer to draw on could have another barrier", "at electron barriers under 0.11 eV the Fermi level is inside r²SCAN's own conduction band, whose electrons may hold the barrier up", "the search could add or remove atoms at the chemical potentials given, as if from a reservoir, and the interface energy includes what that gained; had the two crystals been their only source, with pure elements left over, the same cells would give 0.46 J/m², or less if those elements reacted in turn"]}, "run_times": ["structure search with the learned potential PET-MAD, 4 runs (98 to 105 atoms): 786 to 1,090 s each on 16 vCPUs (AMD EPYC).", "r²SCAN relaxation in our DFT code, 3 runs (98 to 105 atoms): 116 to 158 s each on 16 vCPUs (AMD EPYC).", "r²SCAN single point in our DFT code (100 atoms): 401 s on 16 vCPUs (AMD EPYC).", "r²SCAN single point in our DFT code, 2 runs (98 to 105 atoms): 188 to 215 s each on 16 vCPUs (AMD EPYC)."]}